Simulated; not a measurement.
{"formula": "InSnVF6", "space_group": "P1", "property": "magnetic ground state among collinear orders", "method": {"name": "r²SCAN+U+rVV10 (U = 1 eV on V)", "program": "dft", "known_error": "On oxides and halides with a U in our tests, it told rightly whether a magnet has a net moment or is an antiferromagnet in 158 of 184, missed measured ordered moments by 0.3 μB on average, and gave an order to 10 of 11 that really have none. Its competing phases and elements may have used one too. Put on one zero, their energies agreed within 0.13 meV per atom in nine of ten, but about one magnetic run in fifty ended in another state."}, "notes": ["The moments are spins alone, and a site's is that within a sphere whose radius is about 0.4 of its atom's shortest bond.", "The values with spin–orbit coupling rest on a further run, with no atom moved and the spins started along c. All the others leave it out.", "In our tests on five chlorides and bromides, the gap in r²SCAN with a U was up to 1.5 eV too narrow. We have tested no fluoride, whose gap may be several eV too narrow."], "caution": "Some of these results are doubtful; see the notes after them.", "structure": {"cell": {"a": 4.821, "b": 5.713, "c": 5.623, "alpha": 114.36, "beta": 88.95, "gamma": 91.22}, "sites": [["In", "1a", 0, 0, 0], ["Sn", "1a", 0.4684, 0.331, 0.6518], ["V", "1a", 0.5683, 0.6702, 0.3449], ["F", "1a", 0.2888, 0.8154, 0.2246], ["F", "1a", 0.3854, 0.7736, 0.6814], ["F", "1a", 0.3785, 0.3293, 0.2545], ["F", "1a", 0.7585, 0.0163, 0.4694], ["F", "1a", 0.7595, 0.5447, 0.016], ["F", "1a", 0.808, 0.5083, 0.514]], "relaxed_in": "r²SCAN+U+rVV10 (U = 1 eV on V)", "starting_structure": "a calculated one from the Alexandria database"}, "values": {"magnetic_order": "ferromagnetic", "kind_of_order_is_decided_in_this_method": false, "net_moment_μB_per_formula_unit": 2.0, "magnetisation_T": 0.17, "site_moments_μB": {"V": 1.5}, "with_spin_orbit": {"sizes_of_spin_moments_μB": {"V": 1.5}, "net_spin_moment_μB_per_formula_unit": 2.0}, "without_it_on_the_same_k_points": {"sizes_of_spin_moments_μB": {"V": 1.5}, "net_spin_moment_μB_per_formula_unit": 2.0}, "list_of_orders": [{"order": "spins opposed in none of the V–V pairs at 4.82 Å, none at 5.62 Å and all at 5.71 Å", "energy_meV_per_magnetic_atom": -0.1}, {"order": "spins opposed in all of the V–V pairs at 4.82 Å, none at 5.62 Å and all at 5.71 Å", "energy_meV_per_magnetic_atom": -0.1}, {"order": "spins opposed in none of the V–V pairs at 4.82 Å, all at 5.62 Å and all at 5.71 Å", "energy_meV_per_magnetic_atom": 0.0}, {"order": "parallel spins", "energy_meV_per_magnetic_atom": 0}]}, "ground_state": {"method": "r²SCAN+U+rVV10", "program": "dft", "energy_above_hull_meV_per_atom": 80}, "notes_on_the_results": {"notes": ["By their coarse meshes of k-points, the list's energies can be several meV off.", "The lowest orders that were compared lie within 1 meV per magnetic atom of each other, so in this method the crystal would order only below about 10 K, if at all, unless other pairs of spins couple more strongly.", "The crystal's relaxation moved far from the starting structure.", "The magnetic order is undecided, since the lowest states are too close to rank with confidence. One of them has opposed spins and no net moment, and the values are for another.", "No state is clearly lower than this one, of those found from 13 collinear starts. The list's distances and energies, per V, are from rougher runs with fewer k-points, on the structure relaxed from parallel spins. With the full k-points, and relaxed only where that promised a gain, the best other state lies 0.1 meV per V lower. That is so slight that parallel spins are shown by convention. The gap depends on the order: in r²SCAN+U+rVV10 and on the same k-points, another state, with opposed spins and no net moment, has a gap that is 0.08 eV wider. In the rougher runs, an opposed order at 0.0 meV per V has a gap in r²SCAN+U+rVV10 that is 0.15 eV wider than parallel spins'. The list leaves out further states, from 0.0 up.", "The electrons with a U may settle in several states, and this is the lowest that a search found in this cell."]}}